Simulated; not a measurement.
{"formula": "NbCuSi", "space_group": "I4/mmm", "property": "plasma frequency and Fermi velocity", "method": {"name": "r²SCAN", "program": "The DFT code and BoltzTraP2 26.3.1", "known_error": "In our tests on 28 metals, its plasma frequencies missed the measured ones by 13% in the median and were mostly too high, most of all in the magnets Fe and FeSn, at 1.7 and 2.6 times the measured."}, "notes": ["BoltzTraP2 interpolated the bands from 525 irreducible k-points. The sums over the Fermi surface are at 300 K, without spin–orbit coupling. The plasma frequency is Drude's, unscreened. All electrons are taken to have one mean free path λ, which isn't calculated. Correlations that make electrons heavier are left out."], "structure": {"cell": {"a": 3.579, "c": 13.073}, "sites": [["Nb", "4e", 0, 0, 0.1776], ["Cu", "4c", 0, 0.5, 0], ["Si", "4e", 0, 0, 0.3768]], "relaxed_in": "r²SCAN", "starting_structure": "a calculated one from the Alexandria database"}, "values": {"plasma_frequency_eV": 3.01, "rms_fermi_velocity_1e5_m_per_s": 4.98, "resistivity_times_mean_free_path_1e-16_ohm_m2": 28.5, "lowest_plasma_frequency_eV": 2.95, "highest_plasma_frequency_eV": 3.04, "resistivity_times_mean_free_path_along_best_axis_1e-16_ohm_m2": 26.8, "resistivity_times_mean_free_path_along_worst_axis_1e-16_ohm_m2": 32.4}, "ground_state": {"method": "r²SCAN", "program": "dft", "energy_above_hull_meV_per_atom": 20, "magnetic_order": "none"}, "notes_on_the_results": {"notes": ["The plasma frequency is 3.04 eV in the ab plane and 2.95 along c, with a root mean square of 3.01. On their own k-mesh, these sums have 0.19 states per eV and atom at the Fermi level.", "The resistivity times λ is 26.8 × 10⁻¹⁶ Ω m² in the ab plane and 32.4 along c, with a harmonic mean of 28.5.", "The remaining notes are on the crystal's structure and ground state.", "The crystal lies 20 meV per atom above another structure of this formula, one from OQMD in space group P4/nmm."]}, "run_times": {"this_property": ["r²SCAN single point with band energies, 4 runs (6 atoms, 512 k-points): from 10 s (bands at 100 k-points) to 18 s (bands at 320 k-points) on 4 vCPUs (AMD EPYC), summing to 58 s.", "r²SCAN single point with band energies (6 atoms, 512 k-points, bands at 525 k-points): 9 s on 16 vCPUs (AMD EPYC).", "BoltzTraP2, band interpolation and Boltzmann transport, 3 runs (6 atoms): from 5 s (5 bands, 100 irreducible k-points) to 6 s (5 bands, 525 irreducible k-points) on 4 vCPUs (Intel Xeon), summing to 16 s.", "Together these used 7.3 vCPU-minutes."]}}